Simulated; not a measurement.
{"formula": "Li4MnBr6F", "space_group": "F-43m", "property": "orbital make-up of the electronic states", "method": {"name": "r²SCAN+U+rVV10 (U = 1.7 eV on Mn), with Löwdin's projections of the states", "program": "our DFT code", "known_error": "In our tests on eleven compounds of Cr to Ni, VASP's U, which acts on other orbitals than our DFT code's, gave the d states 1 to 9 points more of the valence edge, in one made the lowest empty state another band's, and moved the d states' centre up by up to 0.4 eV and the anion's p down by up to 0.6 in the five where those were compared, while another choice of orbitals often changes a share by 10 to 60% of itself."}, "notes": ["Our DFT code projects the states on free atoms' orbitals, made orthogonal by Löwdin's method, and our own script averages over energy, so counts and shares are approximate.", "A shell's centre is the mean energy of the middle 80% of its filled states, over all its element's atoms, and its marks are the means around their 10% and 90% points. Its count includes its share of the bonds, so a formally empty shell has one too.", "What a shell has below the lowest energy that is counted, as in the 2s bands of N, O and F, is left out, so its count can be short.", "Energies are from the Fermi level, and states are counted down to −12 eV. A shell may have gaps between its marks, so its centre is a mean and needn't be a level. Weight in a distant band can pull a mark far out, and the centre too.", "The U lowers the filled states of the shell that it acts on and raises the empty ones, so these figures depend on its size.", "Densities of states are of both spins, and are converged to about 5%, except beside narrow peaks and in dips. Those at the Fermi level are averaged over about 0.1 eV, so beside a steep edge they take in its tail.", "The rest of the states lies in shells that aren't named, such as most elements' outer s, or in no orbital, as between the atoms. Most metals' empty p shells aren't projected on, so their neighbours' counts and shares take in part of that weight.", "These states are calculated without spin–orbit coupling, which would split Br 4p.", "The remaining notes are on the crystal's structure and ground state.", "r²SCAN+U+rVV10 can choose the wrong magnetic order, or give one to a crystal that really has none."], "caution": "The crystal's structure or ground state is in some doubt; see the notes after the results.", "structure": {"cell": {"a": 10.645}, "sites": [["Li", "16e", 0.3517, 0.3517, 0.3517], ["Mn", "4a", 0, 0, 0], ["Br", "24f", 0.242, 0, 0], ["F", "4c", 0.25, 0.25, 0.25]], "relaxed_in": "r²SCAN+U+rVV10 (U = 1.7 eV on Mn)", "starting_structure": "a calculated one, made by putting other elements into a structure from the Materials Project or the Crystallography Open Database and relaxing it with the learned potential PET-OMat"}, "values": {"filled_shells": {"Mn 3d": {"electrons_per_atom": 5.1, "centre_eV": -3.97, "lower_mark_eV": -4.4, "upper_mark_eV": -1.7}, "Br 4p": {"electrons_per_atom": 5.6, "centre_eV": -1.96, "lower_mark_eV": -3.6, "upper_mark_eV": -0.7}, "F 2p": {"electrons_per_atom": 5.9, "centre_eV": -5.03, "lower_mark_eV": -5.1, "upper_mark_eV": -4.9}}, "states_at_the_fermi_level_per_eV_per_atom": null, "mean_states_per_eV_per_atom_in_ranges_from_the_fermi_level": {"−1.5 to 0 eV": 0.63, "−0.3 to 0 eV": 0.16, "0 to 0.3 eV": 0.28, "0 to 1.5 eV": 0.056}, "shares_at_the_fermi_level_percent": {"Br 4p": 77, "Mn 3d": 21, "the rest": 2}, "states_at_the_fermi_level_per_eV_per_atom_of_its_element": null}, "ground_state": {"method": "r²SCAN+U+rVV10", "program": "our DFT code", "energy_above_hull_meV_per_atom": 104, "magnetic_order": "ferromagnetic"}, "notes_on_the_results": {"notes": ["No value is given for the states at the Fermi level, since the states vary too steeply with energy there for an average to describe them.", "Within 1.5 eV of the Fermi level the density of states, per eV and atom and averaged over about 0.1 eV, is highest (1.24) at −1.10 eV. It stays above half of that from −1.28 to −0.48 eV. Within 1.5 eV of the Fermi level it is lowest (0.000) at the upper end of that range.", "The remaining notes are on the crystal's structure and ground state.", "The Mn ions lie on a symmetry axis and, by a rough count from the net moment, may have their d level partly filled. Uniform strains that split it led to no clearly lower state, but no run started from a Jahn–Teller distortion that alternates from ion to ion. So r²SCAN+U+rVV10 could have missed a gap that needs such a distortion, or an order of the orbitals or charges.", "The electrons with a U may settle in several states, and this is the lowest that a search found in this cell.", "The ground state's Fermi level lies about 0.2 eV below a gap of about 3.1 eV, with 1 hole between them for every 12 atoms.", "The crystal comes out as a metal with its U, which suits insulators: a U favours moments, and an order of charges or orbitals that would open a gap can be missed."]}, "run_times": {"this_property": ["Our DFT code, r²SCAN+U+rVV10 single point with density of states (12 atoms, 6×6×6 k-mesh, 11×11×11 k-mesh for the density of states, spin-polarised): 56 s on 16 vCPUs (Intel Xeon)."]}}